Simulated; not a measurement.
{"formula": "C22H18CuN10O14S4", "space_group": "P-1", "property": "surface energy and band edges", "of": {"face": "(0 0 1)", "terminations": ["O (out of OH), with H at 0.72 Å, N at 0.89 Å, O (out of ON) at 1.04 Å, O at 1.12 Å, half a plane of C at 1.51 Å, C at 1.74 Å, N (out of NH) at 2.11 Å, half a plane of C at 2.33 Å, O at 2.46 Å, CO at 2.75 Å, ONH at 2.99 Å, CO (out of COH) at 3.42 Å and C at 3.54 Å beneath it as cut", "H (out of COH), with half a plane of C at 1.05 Å, H (out of NH) at 1.18 Å, NH at 1.38 Å, half a plane of C at 1.88 Å, N (out of ON) at 2.35 Å, H at 3.00 Å, H (out of OH) at 3.36 Å and H at 3.46 Å beneath it as cut"]}, "method": {"name": "r²SCAN+rVV10 on a slab, with HSE06 for the band edges that are marked so", "program": "dft", "known_error": "Magnets with a gap are untested, and on ten faces of other crystals ionisation energies were on average 0.8 eV too low in r²SCAN and 0.4 eV off in HSE06, and up to 1.7 and 1.1 too low."}, "notes": ["The slab was started in the crystal's magnetic order, and no other was tried at the face.", "The band edges are the crystal's own, and leave out the face's states in the gap, which either side may hold.", "Layers, chains or molecules can stay where the learned potential left them, with forces under the limit, so the outer atoms' moves are unsure.", "The moments are sizes, for each element's outermost atoms, however deep those lie. Each is within a sphere whose radius is about 0.4 of its atom's shortest bond, so a change in that bond at the face changes the value by that alone.", "The cut isn't flat, but goes round some atoms.", "The cut breaks 1.3 Cu–N (1.97 Å) bonds per nm², for the two new faces together.", "The slab's two sides differ, so its energy and stress are their means, and any pair of numbers is in the order of the terminations.", "The slab's atoms weren't shaken in DFT, so any distortion that orders the orbitals at the face may have been missed. In our tests with a U on six faces whose ions have a choice of orbitals, shaking lowered two surface energies, by 12 and 23%.", "The slab is bare and stoichiometric. A learned potential (PET-OMat) chose its cut and starting positions, from which r²SCAN+rVV10 relaxed it, with its middle held. A reconstruction may have been missed.", "The remaining notes are on the crystal's structure and ground state.", "Without a U, the gap in r²SCAN+rVV10 of a compound with moments on an open d shell can be several times too narrow.", "r²SCAN+rVV10 can choose the wrong magnetic order, or give one to a crystal that really has none."], "caution": "Some of these results are doubtful; see the notes after them.", "structure": {"cell": {"a": 8.105, "b": 9.682, "c": 10.518, "alpha": 110.34, "beta": 100.06, "gamma": 99.56}, "sites": [["Cu", "1a", 0, 0, 0], ["C", "2i", 0.0411, 0.4545, 0.7845], ["C", "2i", 0.0738, 0.2835, 0.9566], ["C", "2i", 0.0779, 0.7496, 0.1544], ["C", "2i", 0.0908, 0.669, 0.2397], ["C", "2i", 0.1093, 0.1784, 0.4189], ["C", "2i", 0.1567, 0.9614, 0.7574], ["C", "2i", 0.1883, 0.4994, 0.8935], ["C", "2i", 0.2042, 0.4142, 0.9734], ["C", "2i", 0.3348, 0.0383, 0.8443], ["C", "2i", 0.4602, 0.2959, 0.501], ["C", "2i", 0.4832, 0.4205, 0.4443], ["O", "2i", 0.0966, 0.2131, 0.0366], ["O", "2i", 0.1076, 0.5013, 0.398], ["O", "2i", 0.1462, 0.6473, 0.7197], ["O", "2i", 0.2466, 0.9091, 0.0821], ["O", "2i", 0.3397, 0.9118, 0.2894], ["O", "2i", 0.4291, 0.602, 0.1404], ["O", "2i", 0.4244, 0.3687, 0.1131], ["N", "2i", 0.0219, 0.9339, 0.8057], ["N", "2i", 0.0255, 0.5396, 0.6957], ["N", "2i", 0.1291, 0.1462, 0.2922], ["N", "2i", 0.231, 0.8651, 0.1776], ["N", "2i", 0.363, 0.4637, 0.0835], ["H", "2i", 0.2063, 0.7009, 0.3225], ["H", "2i", 0.2901, 0.5971, 0.9119], ["H", "2i", 0.3346, 0.0873, 0.9544], ["H", "2i", 0.3929, 0.1277, 0.8134], ["H", "2i", 0.4155, 0.957, 0.8303], ["H", "2i", 0.3704, 0.3981, 0.3596], ["H", "2i", 0.4065, 0.5894, 0.6027], ["H", "2i", 0.4531, 0.1848, 0.4225], ["H", "2i", 0.4346, 0.679, 0.4077], ["S", "2i", 0.1018, 0.8905, 0.5772], ["S", "2i", 0.2712, 0.2731, 0.5715]], "relaxed_in": "r²SCAN+rVV10", "starting_structure": "a measured one from the Crystallography Open Database", "slab": {"atoms": 207, "thickness_A": 28.6, "surface_cell": {"a": 8.1, "b": 9.68, "gamma": 99.6}}}, "values": {"mean_surface_energy_J_per_m2": 0.24, "ionisation_energy_eV": [6.91, 6.23], "electron_affinity_eV": [5.41, 4.73], "ionisation_energy_hse06_eV": [7.39, 6.73], "electron_affinity_hse06_eV": [4.81, 4.16], "filled_surface_states_above_valence_top_eV": 0.22, "empty_surface_states_below_conduction_bottom_eV": 0.31, "mean_tensile_surface_stress_averaged_over_directions_N_per_m": 0.1, "outer_atoms_move_out_from_slab_middle_A": [{"O": -0.23}, {"H": 0.07}], "moment_within_spheres_of_topmost_atoms_μB": [{"Cu": 0.65}, {"Cu": 0.66}], "their_moment_within_spheres_in_the_crystal_μB": [{"Cu": 0.66}, {"Cu": 0.66}]}, "ground_state": {"method": "r²SCAN+rVV10", "program": "dft", "energy_above_hull_meV_per_atom": 519, "magnetic_order": "ferromagnetic", "kind_of_order_is_decided_in_this_method": false}, "notes_on_the_results": {"notes": ["Relaxing moves O atoms by up to 1.9 Å, so the values are of a face that has rearranged, and may no longer end as it was cut.", "The remaining notes are on the crystal's structure and ground state.", "Its volume ends 7% smaller than in the measured structure from which it began. The calculation leaves out thermal and zero-point expansion.", "The magnetic order is undecided, since the lowest states are too close to rank with confidence. The spins lie 8.1 Å or more apart and hardly couple, so they would be paramagnetic at all but the lowest temperatures."]}, "run_times": {"this_property": ["The learned potential PET-OMat, first guess at the structure, which DFT may not use (69 atoms): 67 s on 4 vCPUs (AMD EPYC).", "The learned potential PET-OMat, screening and relaxations of candidate slabs, 6 runs: from 8 s (at most 96 atoms) to 13 min (at most 200 atoms, 7 faces) on 16 vCPUs, summing to 32 min.", "r²SCAN+rVV10 relaxation in a fixed cell, 6 runs (spin-polarised, cell with vacuum): from 2.1 min (207 atoms, 4 k-points, 7 steps) to 17 min (207 atoms, 9 k-points, 17 steps) on 16 vCPUs, summing to 32 min.", "r²SCAN+rVV10 single point, 14 runs (spin-polarised): from 21 s (69 atoms, 16 k-points) to 11 min (207 atoms, 12 k-points, cell with vacuum) on 16 vCPUs, summing to 26 min.", "r²SCAN+rVV10 single point with band energies, 4 runs (spin-polarised): from 16 s (69 atoms, 12 k-points, bands at 1 k-point) to 5.9 min (207 atoms, 12 k-points, bands at 17 k-points, cell with vacuum) on 16 vCPUs, summing to 15 min.", "HSE06 single point with band energies (69 atoms, 12 k-points, bands at 2 k-points, spin-polarised): 1.7 min on 32 vCPUs (Intel Xeon).", "HSE06 single point, 3 runs (138 atoms, 4 k-points, spin-polarised, cell with vacuum): 4.3 to 5.3 min each on 16 vCPUs (AMD EPYC), summing to 14 min.", "Together these used 33 vCPU-hours.", "These runs were for 3 cuts of its faces together."]}}